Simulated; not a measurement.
{"formula": "NaTl2CdCl5", "space_group": "Cmc2_1", "property": "Bader charges", "method": {"name": "r²SCAN+rVV10, with Bader's analysis of the density", "program": "our DFT code", "known_error": "In our tests on over 100 crystals, our DFT code's and VASP's mean charges of an element differed by 0.01 e in the median, and by about 0.3 e at most, in perchlorates, where our DFT code's match a calculation with all the electrons."}, "notes": ["Sites are numbered by element in the order of the structure's list, and are given only where an element's atoms differ by 0.05 e or more.", "A Bader charge is not an oxidation state: in a salt it's usually smaller, and in an alloy it also counts how the atoms share the space.", "Our own script averages the atoms' charges, and gives any maximum of the density on a bond between two like atoms of a non-metal or metalloid to those atoms.", "The values leave out spin–orbit coupling.", "The remaining notes are on the crystal's structure and ground state.", "Without spin–orbit coupling, the gap in r²SCAN+rVV10 of a halide of Tl or Pb is typically about 10% too narrow.", "With spin–orbit coupling a gap in r²SCAN+rVV10 is usually too narrow, so it needn't be nearer the real one than the gap without."], "values": {"mean_charges_e": {"Na": 0.87, "Tl": 0.75, "Cd": 1.22, "Cl": -0.72}, "charges_of_unlike_sites_e": {"Cl1": -0.74, "Cl2": -0.72, "Cl3": -0.7, "Cl4": -0.67, "Cl5": -0.75}, "mean_basin_volumes_Å3": {"Na": 9.5, "Tl": 30.6, "Cd": 16.3, "Cl": 31.1}}, "structure": {"cell": {"a": 4.022, "b": 17.424, "c": 13.86}, "sites": [["Na", "4a", 0, 0.0245, 0], ["Tl", "4a", 0, 0.3577, 0.1616], ["Tl", "4a", 0, 0.404, 0.7798], ["Cd", "4a", 0, 0.2876, 0.4412], ["Cl", "4a", 0, 0.0105, 0.6813], ["Cl", "4a", 0, 0.1389, 0.4645], ["Cl", "4a", 0, 0.1845, 0.0642], ["Cl", "4a", 0, 0.226, 0.8135], ["Cl", "4a", 0, 0.4337, 0.3926]], "relaxed_in": "r²SCAN+rVV10", "starting_structure": "a calculated one from the Alexandria database"}, "ground_state": {"method": "r²SCAN+rVV10", "program": "our DFT code", "energy_above_hull_meV_per_atom": 48, "magnetic_order": "none"}, "run_times": {"this_property": ["Our DFT code, r²SCAN+rVV10 single point with Bader charges (18 atoms, 96 k-points): 25 s on 16 vCPUs (Intel Xeon)."]}}